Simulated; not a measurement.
{"material": "amorphous Si₀.₈Al₀.₂O₁.₉ on GaN", "family": "amorphous insulators on GaN and silicon carbide", "design": {"channel": "GaN", "host": "Si", "guest": "Al", "share": 0.2, "nitrogen": 0}, "what": "one periodic stack of amorphous Si₀.₈Al₀.₂O₁.₉ and GaN(0001), with two interfaces", "formula": "Al8Ga120H18N120O85Si32", "method": "Quenched from the melt with the learned potential PET-MAD, and partly relaxed in r²SCAN with the channel's inner planes held. The barriers use this stack's line-up, HSE06 edges for the channel, and dielectric-dependent PBE0 edges for the vibrating glass. The channel is two mirrored halves, whose backs are capped with hydrogen and face each other across a gap.", "check_against_measurements": {"summary": "Barriers for holes were compared with 18 photoemission values from three groups, mostly of simple oxides on GaN. A change of insulator within one group's values was 0.63 eV off, against 1.03 eV for predicting no change, but among the metal oxides alone it was hardly better than predicting no change. Barriers for electrons failed the same check (1.6 eV off, no better than no change), and oxynitrides, the interface's own dipole and the other properties are unchecked.", "properties": {"barrier for holes": {"bar": "missed, with an error in a change of 0.63 eV, where 0.5 was allowed and predicting no change gives 1.03", "least_change_taken_as_resolved": "0.65 eV"}}, "failed": {"barrier for electrons": "an error in a change of 1.63 eV, against a bar of 0.50 and 1.60 for predicting no change"}}, "known_limit": "Against 12 measured cases on GaN and SiC, ten of this method's conduction edges were within about 0.8 eV, as often high as low. MgO's was about 3 eV too low, and that of an oxide of Al and Ti 1.5 eV too high. So a change in the barrier for electrons between insulators was no better than predicting none.", "caveats": ["By our own rule, a cell is partly crystallised if its cations' strongest Bragg peak is over half a perfect crystal's. Glassy ones have 0.15 to 0.4 of it, and some lie between.", "The hybrid's gaps of these glasses can miss those of real films by about 2 eV either way. Silica's is 9.9 eV against a measured 8.9 (Afanas'ev and Stesmans, 2000), and MgO's barriers on GaN are 2.3 eV for holes and 0.1 for electrons, against a measured 1.2 and 2.8 (Supardan and colleagues, 2019)."], "against_photoemission": "This very pair wasn't compared. In the check's SiO₂ on GaN, the barrier for holes is within 0.1 eV of the median of 2 series of measurements (whose values span 1.2 eV). This design may miss by another amount.", "quench_ps": 13.8, "partly_crystallised": false, "strongest_bragg_peak_of_the_cations": 0.188, "barriers_ev": {"electrons": 4.299, "holes": 1.525}, "r2scan_gap_at_one_k_point_ev": 0.674, "largest_force_left_ev_angstrom": 0.135, "structure_from_learned_potential": {"lattice_angstrom": [[9.567, 5.524, 0.0], [-9.567, 5.524, 0.0], [0.0, 0.0, 46.005]], "sites_fractional": [["Ga", 0.9986, 0.5031, 0.6107], ["Ga", 0.1732, 0.839, 0.6084], ["Ga", 0.0056, 0.0018, 0.6068], ["Ga", 0.1762, 0.3396, 0.6107], ["Ga", 0.3395, 0.6696, 0.6098], ["Ga", 0.3332, 0.1659, 0.6116], ["Ga", 0.5061, 0.5048, 0.6073], ["Ga", 0.6777, 0.84, 0.6061], ["Ga", 0.4984, 0.995, 0.6099], ["Ga", 0.6621, 0.3268, 0.6126], ["Ga", 0.8408, 0.668, 0.6063], ["Ga", 0.841, 0.1697, 0.6078], ["N", 0.1711, 0.6685, 0.5973], ["N", 0.3387, 0.0052, 0.5951], ["N", 0.1694, 0.171, 0.596], ["N", 0.3396, 0.5058, 0.595], ["N", 0.5068, 0.8318, 0.5952], ["N", 0.4989, 0.3333, 0.5971], ["N", 0.6733, 0.6697, 0.5949], ["N", 0.8415, 0.004, 0.5934], ["N", 0.6681, 0.1635, 0.5971], ["N", 0.8282, 0.4937, 0.5957], ["N", 0.003, 0.8354, 0.5937], ["N", 0.0085, 0.3414, 0.597], ["Ga", 0.1671, 0.6666, 0.5538], ["Ga", 0.3342, 0.0013, 0.5532], ["Ga", 0.1678, 0.168, 0.5534], ["Ga", 0.3337, 0.5008, 0.553], ["Ga", 0.5003, 0.8331, 0.5529], ["Ga", 0.4997, 0.3323, 0.554], ["Ga", 0.6673, 0.6669, 0.5524], ["Ga", 0.8347, 0.0007, 0.5518], ["Ga", 0.6663, 0.1662, 0.554], ["Ga", 0.832, 0.4977, 0.5533], ["Ga", 0.0005, 0.8339, 0.552], ["Ga", 0.0021, 0.3351, 0.5539], ["N", 0.0, 0.5, 0.5395], ["N", 0.1667, 0.8333, 0.5395], ["N", 0.0, 0.0, 0.5395], ["N", 0.1667, 0.3333, 0.5395], ["N", 0.3333, 0.6667, 0.5395], ["N", 0.3333, 0.1667, 0.5395], ["N", 0.5, 0.5, 0.5395], ["N", 0.6667, 0.8333, 0.5395], ["N", 0.5, 0.0, 0.5395], ["N", 0.6667, 0.3333, 0.5395], ["N", 0.8333, 0.6667, 0.5395], ["N", 0.8333, 0.1667, 0.5395], ["Ga", 0.0, 0.5, 0.497], ["Ga", 0.1667, 0.8333, 0.497], ["Ga", 0.0, 0.0, 0.497], ["Ga", 0.1667, 0.3333, 0.497], ["Ga", 0.3333, 0.6667, 0.497], ["Ga", 0.3333, 0.1667, 0.497], ["Ga", 0.5, 0.5, 0.497], ["Ga", 0.6667, 0.8333, 0.497], ["Ga", 0.5, 0.0, 0.497], ["Ga", 0.6667, 0.3333, 0.497], ["Ga", 0.8333, 0.6667, 0.497], ["Ga", 0.8333, 0.1667, 0.497], ["N", 0.1667, 0.6667, 0.4831], ["N", 0.3333, 1.0, 0.4831], ["N", 0.1667, 0.1667, 0.4831], ["N", 0.3333, 0.5, 0.4831], ["N", 0.5, 0.8333, 0.4831], ["N", 0.5, 0.3333, 0.4831], ["N", 0.6667, 0.6667, 0.4831], ["N", 0.8333, 1.0, 0.4831], ["N", 0.6667, 0.1667, 0.4831], ["N", 0.8333, 0.5, 0.4831], ["N", 0.0, 0.8333, 0.4831], ["N", 1.0, 0.3333, 0.4831], ["Ga", 0.1667, 0.6667, 0.4405], ["Ga", 0.3333, 1.0, 0.4405], ["Ga", 0.1667, 0.1667, 0.4405], ["Ga", 0.3333, 0.5, 0.4405], ["Ga", 0.5, 0.8333, 0.4405], ["Ga", 0.5, 0.3333, 0.4405], ["Ga", 0.6667, 0.6667, 0.4405], ["Ga", 0.8333, 1.0, 0.4405], ["Ga", 0.6667, 0.1667, 0.4405], ["Ga", 0.8333, 0.5, 0.4405], ["Ga", 0.0, 0.8333, 0.4405], ["Ga", 1.0, 0.3333, 0.4405], ["N", 0.0, 0.5, 0.4266], ["N", 0.1667, 0.8333, 0.4266], ["N", 0.0, 0.0, 0.4266], ["N", 0.1667, 0.3333, 0.4266], ["N", 0.3333, 0.6667, 0.4266], ["N", 0.3333, 0.1667, 0.4266], ["N", 0.5, 0.5, 0.4266], ["N", 0.6667, 0.8333, 0.4266], ["N", 0.5, 0.0, 0.4266], ["N", 0.6667, 0.3333, 0.4266], ["N", 0.8333, 0.6667, 0.4266], ["N", 0.8333, 0.1667, 0.4266], ["Ga", 0.0, 0.5, 0.3841], ["Ga", 0.1667, 0.8333, 0.3841], ["Ga", 0.0, 0.0, 0.3841], ["Ga", 0.1667, 0.3333, 0.3841], ["Ga", 0.3333, 0.6667, 0.3841], ["Ga", 0.3333, 0.1667, 0.3841], ["Ga", 0.5, 0.5, 0.3841], ["Ga", 0.6667, 0.8333, 0.3841], ["Ga", 0.5, 0.0, 0.3841], ["Ga", 0.6667, 0.3333, 0.3841], ["Ga", 0.8333, 0.6667, 0.3841], ["Ga", 0.8333, 0.1667, 0.3841], ["N", 0.1667, 0.6667, 0.3702], ["N", 0.3333, 1.0, 0.3702], ["N", 0.1667, 0.1667, 0.3702], ["N", 0.3333, 0.5, 0.3702], ["N", 0.5, 0.8333, 0.3702], ["N", 0.5, 0.3333, 0.3702], ["N", 0.6667, 0.6667, 0.3702], ["N", 0.8333, 1.0, 0.3702], ["N", 0.6667, 0.1667, 0.3702], ["N", 0.8333, 0.5, 0.3702], ["N", 0.0, 0.8333, 0.3702], ["N", 1.0, 0.3333, 0.3702], ["H", 0.3333, 1.0, 0.348], ["H", 0.1667, 0.1667, 0.348], ["H", 0.3333, 0.5, 0.348], ["H", 0.5, 0.8333, 0.348], ["H", 0.6667, 0.6667, 0.348], ["H", 0.6667, 0.1667, 0.348], ["H", 0.8333, 0.5, 0.348], ["H", 0.0, 0.8333, 0.348], ["H", 1.0, 0.3333, 0.348], ["Ga", 0.0041, 0.5012, 0.0021], ["Ga", 0.1649, 0.8362, 0.0054], ["Ga", 0.9975, 0.0016, 0.9985], ["Ga", 0.1648, 0.3314, 0.9986], ["Ga", 0.3333, 0.6738, 0.0001], ["Ga", 0.3413, 0.1646, 0.0011], ["Ga", 0.4977, 0.5062, 0.9978], ["Ga", 0.671, 0.8398, 0.9977], ["Ga", 0.4973, 0.0162, 0.0005], ["Ga", 0.6653, 0.345, 0.9965], ["Ga", 0.8375, 0.6698, 0.9993], ["Ga", 0.8335, 0.165, 0.9978], ["N", 0.1711, 0.6698, 0.0161], ["N", 0.331, 0.9999, 0.0174], ["N", 0.1716, 0.1657, 0.0124], ["N", 0.3298, 0.5047, 0.0128], ["N", 0.5007, 0.8431, 0.0109], ["N", 0.4986, 0.3402, 0.0129], ["N", 0.6687, 0.669, 0.0119], ["N", 0.8328, 0.0022, 0.015], ["N", 0.6698, 0.1783, 0.0117], ["N", 0.8348, 0.5032, 0.0134], ["N", 0.9945, 0.8351, 0.0148], ["N", 0.9988, 0.3313, 0.0135], ["Ga", 0.1678, 0.6664, 0.0577], ["Ga", 0.3336, 0.0005, 0.0584], ["Ga", 0.1669, 0.1658, 0.0556], ["Ga", 0.3325, 0.5, 0.0558], ["Ga", 0.5007, 0.8349, 0.0555], ["Ga", 0.5004, 0.3348, 0.0558], ["Ga", 0.6673, 0.6672, 0.0553], ["Ga", 0.8334, 0.0004, 0.0562], ["Ga", 0.6688, 0.1695, 0.0552], ["Ga", 0.8329, 0.5003, 0.056], ["Ga", 0.9976, 0.8337, 0.0569], ["Ga", 0.9995, 0.3319, 0.0559], ["N", 0.0, 0.5, 0.0704], ["N", 0.1667, 0.8333, 0.0704], ["N", 0.0, 0.0, 0.0704], ["N", 0.1667, 0.3333, 0.0704], ["N", 0.3333, 0.6667, 0.0704], ["N", 0.3333, 0.1667, 0.0704], ["N", 0.5, 0.5, 0.0704], ["N", 0.6667, 0.8333, 0.0704], ["N", 0.5, 0.0, 0.0704], ["N", 0.6667, 0.3333, 0.0704], ["N", 0.8333, 0.6667, 0.0704], ["N", 0.8333, 0.1667, 0.0704], ["Ga", 0.0, 0.5, 0.1129], ["Ga", 0.1667, 0.8333, 0.1129], ["Ga", 0.0, 0.0, 0.1129], ["Ga", 0.1667, 0.3333, 0.1129], ["Ga", 0.3333, 0.6667, 0.1129], ["Ga", 0.3333, 0.1667, 0.1129], ["Ga", 0.5, 0.5, 0.1129], ["Ga", 0.6667, 0.8333, 0.1129], ["Ga", 0.5, 0.0, 0.1129], ["Ga", 0.6667, 0.3333, 0.1129], ["Ga", 0.8333, 0.6667, 0.1129], ["Ga", 0.8333, 0.1667, 0.1129], ["N", 0.1667, 0.6667, 0.1268], ["N", 0.3333, 1.0, 0.1268], ["N", 0.1667, 0.1667, 0.1268], ["N", 0.3333, 0.5, 0.1268], ["N", 0.5, 0.8333, 0.1268], ["N", 0.5, 0.3333, 0.1268], ["N", 0.6667, 0.6667, 0.1268], ["N", 0.8333, 1.0, 0.1268], ["N", 0.6667, 0.1667, 0.1268], ["N", 0.8333, 0.5, 0.1268], ["N", 0.0, 0.8333, 0.1268], ["N", 1.0, 0.3333, 0.1268], ["Ga", 0.1667, 0.6667, 0.1694], ["Ga", 0.3333, 1.0, 0.1694], ["Ga", 0.1667, 0.1667, 0.1694], ["Ga", 0.3333, 0.5, 0.1694], ["Ga", 0.5, 0.8333, 0.1694], ["Ga", 0.5, 0.3333, 0.1694], ["Ga", 0.6667, 0.6667, 0.1694], ["Ga", 0.8333, 1.0, 0.1694], ["Ga", 0.6667, 0.1667, 0.1694], ["Ga", 0.8333, 0.5, 0.1694], ["Ga", 0.0, 0.8333, 0.1694], ["Ga", 1.0, 0.3333, 0.1694], ["N", 0.0, 0.5, 0.1833], ["N", 0.1667, 0.8333, 0.1833], ["N", 0.0, 0.0, 0.1833], ["N", 0.1667, 0.3333, 0.1833], ["N", 0.3333, 0.6667, 0.1833], ["N", 0.3333, 0.1667, 0.1833], ["N", 0.5, 0.5, 0.1833], ["N", 0.6667, 0.8333, 0.1833], ["N", 0.5, 0.0, 0.1833], ["N", 0.6667, 0.3333, 0.1833], ["N", 0.8333, 0.6667, 0.1833], ["N", 0.8333, 0.1667, 0.1833], ["Ga", 0.0, 0.5, 0.2258], ["Ga", 0.1667, 0.8333, 0.2258], ["Ga", 0.0, 0.0, 0.2258], ["Ga", 0.1667, 0.3333, 0.2258], ["Ga", 0.3333, 0.6667, 0.2258], ["Ga", 0.3333, 0.1667, 0.2258], ["Ga", 0.5, 0.5, 0.2258], ["Ga", 0.6667, 0.8333, 0.2258], ["Ga", 0.5, 0.0, 0.2258], ["Ga", 0.6667, 0.3333, 0.2258], ["Ga", 0.8333, 0.6667, 0.2258], ["Ga", 0.8333, 0.1667, 0.2258], ["N", 0.1667, 0.6667, 0.2397], ["N", 0.3333, 1.0, 0.2397], ["N", 0.1667, 0.1667, 0.2397], ["N", 0.3333, 0.5, 0.2397], ["N", 0.5, 0.8333, 0.2397], ["N", 0.5, 0.3333, 0.2397], ["N", 0.6667, 0.6667, 0.2397], ["N", 0.8333, 1.0, 0.2397], ["N", 0.6667, 0.1667, 0.2397], ["N", 0.8333, 0.5, 0.2397], ["N", 0.0, 0.8333, 0.2397], ["N", 1.0, 0.3333, 0.2397], ["H", 0.3333, 1.0, 0.2619], ["H", 0.1667, 0.1667, 0.2619], ["H", 0.3333, 0.5, 0.2619], ["H", 0.5, 0.8333, 0.2619], ["H", 0.6667, 0.6667, 0.2619], ["H", 0.6667, 0.1667, 0.2619], ["H", 0.8333, 0.5, 0.2619], ["H", 0.0, 0.8333, 0.2619], ["H", 1.0, 0.3333, 0.2619], ["O", 0.1261, 0.8483, 0.6454], ["O", 0.7283, 0.7501, 0.6977], ["O", 0.5094, 0.1485, 0.8691], ["O", 0.8364, 0.9903, 0.9117], ["O", 0.1734, 0.3666, 0.7754], ["Si", 0.3517, 0.776, 0.8204], ["O", 0.136, 0.7103, 0.9205], ["Si", 0.6292, 0.1441, 0.8879], ["O", 0.0069, 0.0014, 0.653], ["O", 0.6813, 0.0305, 0.7322], ["O", 0.7625, 0.7265, 0.8078], ["O", 0.5247, 0.6576, 0.9084], ["Si", 0.6384, 0.2534, 0.7981], ["Si", 0.6222, 0.6237, 0.8878], ["O", 0.7193, 0.1943, 0.819], ["O", 0.2764, 0.4771, 0.9193], ["O", 0.2805, 0.4578, 0.8591], ["Si", 0.1494, 0.7977, 0.7053], ["O", 0.9763, 0.6628, 0.7855], ["O", 0.9596, 0.258, 0.7374], ["O", 0.917, 0.1693, 0.7932], ["O", 0.1868, 0.0028, 0.8856], ["Si", 0.6413, 0.3158, 0.6843], ["O", 0.821, 0.1268, 0.9593], ["O", 0.1685, 0.7741, 0.7386], ["O", 0.2657, 0.9671, 0.7772], ["O", 0.3684, 0.1818, 0.9205], ["O", 0.7083, 0.5748, 0.9088], ["O", 0.3772, 0.3544, 0.7508], ["O", 0.1541, 0.8328, 0.9665], ["Si", 0.7079, 0.6933, 0.7329], ["Si", 0.8634, 0.0124, 0.6614], ["Si", 0.0493, 0.6113, 0.8529], ["O", 0.6235, 0.7697, 0.7425], ["Al", 0.8174, 0.1779, 0.715], ["O", 0.3328, 0.2518, 0.863], ["O", 0.9968, 0.6806, 0.6943], ["Al", 0.6982, 0.6914, 0.6629], ["O", 0.7758, 0.9904, 0.8382], ["O", 0.6524, 0.972, 0.7882], ["Si", 0.2645, 0.1682, 0.8941], ["O", 0.3474, 0.7365, 0.8923], ["Si", 0.1748, 0.0146, 0.7962], ["O", 0.1487, 0.299, 0.9603], ["Si", 0.3852, 0.4073, 0.8481], ["O", 0.4908, 0.2146, 0.8113], ["Si", 0.8975, 0.5859, 0.669], ["O", 0.748, 0.4851, 0.6837], ["O", 0.0316, 0.5114, 0.8795], ["Si", 0.0062, 0.3023, 0.7711], ["Si", 0.4677, 0.4047, 0.7215], ["O", 0.5299, 0.5571, 0.6487], ["Si", 0.829, 0.9914, 0.9467], ["O", 0.7118, 0.7746, 0.8703], ["Si", 0.7696, 0.0832, 0.811], ["O", 0.451, 0.1231, 0.9701], ["O", 0.8287, 0.0285, 0.6946], ["Si", 0.1541, 0.9862, 0.6628], ["O", 0.2821, 0.7331, 0.788], ["O", 0.2819, 0.1251, 0.6497], ["O", 0.4139, 0.9375, 0.8254], ["O", 0.247, 0.3725, 0.6482], ["Al", 0.415, 0.0862, 0.8378], ["O", 0.0447, 0.7524, 0.8592], ["O", 0.8896, 0.6605, 0.9538], ["O", 0.1572, 0.2138, 0.9061], ["Si", 0.4481, 0.106, 0.9345], ["Si", 0.0552, 0.6859, 0.9511], ["O", 0.9649, 0.9875, 0.9599], ["Al", 0.8027, 0.8387, 0.8355], ["O", 0.7392, 0.4171, 0.7914], ["O", 0.5033, 0.2993, 0.7023], ["O", 0.5352, 0.8343, 0.6872], ["O", 0.2095, 0.6674, 0.8414], ["O", 0.7279, 0.2465, 0.6969], ["Si", 0.7645, 0.5187, 0.9354], ["O", 0.8565, 0.7494, 0.7461], ["O", 0.0027, 0.3242, 0.9161], ["Si", 0.298, 0.3341, 0.7827], ["O", 0.4199, 0.9012, 0.6437], ["Si", 0.5909, 0.0182, 0.7612], ["O", 0.4747, 0.54, 0.9602], ["O", 0.6875, 0.8509, 0.9585], ["O", 0.0451, 0.546, 0.9642], ["O", 0.9746, 0.4262, 0.7782], ["Si", 0.1423, 0.3256, 0.9266], ["Al", 0.8924, 0.7593, 0.783], ["Si", 0.3985, 0.8001, 0.6705], ["O", 0.2266, 0.1722, 0.7893], ["O", 0.4361, 0.9111, 0.7498], ["O", 0.7385, 0.8589, 0.6463], ["O", 0.446, 0.7187, 0.8342], ["Al", 0.7407, 0.9492, 0.8805], ["O", 0.9678, 0.9368, 0.851], ["Al", 0.664, 0.8811, 0.713], ["O", 0.1627, 0.9499, 0.6965], ["Si", 0.9085, 0.5059, 0.7957], ["O", 0.6168, 0.1738, 0.7665], ["O", 0.3945, 0.4692, 0.6979], ["Si", 0.9175, 0.3856, 0.8998], ["Si", 0.0957, 0.9174, 0.8579], ["O", 0.387, 0.4095, 0.8121], ["O", 0.2658, 0.7755, 0.6885], ["O", 0.0141, 0.9303, 0.7909], ["Si", 0.3713, 0.5008, 0.6649], ["O", 0.3628, 0.7061, 0.9487], ["O", 0.6037, 0.2732, 0.6499], ["Si", 0.4149, 0.595, 0.9354], ["O", 0.5411, 0.5106, 0.8622], ["O", 0.2166, 1.0, 0.8311], ["Al", 0.3302, 0.6301, 0.8638], ["O", 0.6183, 0.5269, 0.7311], ["O", 0.66, 0.4215, 0.9603], ["Si", 0.282, 0.8412, 0.7645], ["O", 0.8349, 0.67, 0.6474], ["O", 0.6164, 0.9951, 0.8833], ["O", 0.8524, 0.4564, 0.9206], ["O", 0.604, 0.1766, 0.9216], ["O", 0.9642, 0.5159, 0.6489], ["O", 0.7909, 0.2662, 0.8809], ["O", 0.9362, 0.5073, 0.8303], ["Si", 0.3055, 0.7769, 0.9219], ["O", 0.3507, 0.6401, 0.654], ["O", 0.8749, 0.145, 0.6452], ["O", 0.3787, 0.9412, 0.9277]]}, "structure_after_r2scan": {"lattice_angstrom": [[9.567, 5.524, 0.0], [-9.567, 5.524, 0.0], [0.0, 0.0, 46.005]], "sites_fractional": [["Ga", 0.9969, 0.501, 0.6111], ["Ga", 0.1683, 0.8352, 0.6093], ["Ga", 0.0049, 0.0016, 0.6075], ["Ga", 0.1761, 0.3395, 0.6116], ["Ga", 0.3404, 0.6819, 0.6094], ["Ga", 0.3311, 0.1642, 0.6127], ["Ga", 0.5013, 0.5033, 0.6088], ["Ga", 0.6783, 0.8386, 0.6062], ["Ga", 0.4935, 0.987, 0.6099], ["Ga", 0.6585, 0.3229, 0.6136], ["Ga", 0.8382, 0.6646, 0.6073], ["Ga", 0.8389, 0.1676, 0.6087], ["N", 0.1659, 0.6667, 0.5966], ["N", 0.3363, 0.0017, 0.5959], ["N", 0.1692, 0.1703, 0.5962], ["N", 0.3379, 0.5107, 0.5964], ["N", 0.5124, 0.8348, 0.5935], ["N", 0.4966, 0.3324, 0.5979], ["N", 0.6706, 0.6664, 0.5955], ["N", 0.8416, 0.0034, 0.5937], ["N", 0.6648, 0.16, 0.5978], ["N", 0.8257, 0.4908, 0.5962], ["N", 0.9995, 0.8336, 0.5943], ["N", 0.0068, 0.3389, 0.5976], ["Ga", 0.1661, 0.6663, 0.5537], ["Ga", 0.3338, 0.0008, 0.5537], ["Ga", 0.1677, 0.1677, 0.5537], ["Ga", 0.3336, 0.5016, 0.5537], ["Ga", 0.5013, 0.8336, 0.5521], ["Ga", 0.4994, 0.3323, 0.5545], ["Ga", 0.6669, 0.6662, 0.5528], ["Ga", 0.8348, 0.0008, 0.5521], ["Ga", 0.6658, 0.1657, 0.5544], ["Ga", 0.8317, 0.4975, 0.5537], ["Ga", 0.0, 0.8336, 0.5525], ["Ga", 0.002, 0.3349, 0.5543], ["N", 0.0, 0.5, 0.5395], ["N", 0.1667, 0.8333, 0.5395], ["N", 0.0, 0.0, 0.5395], ["N", 0.1667, 0.3333, 0.5395], ["N", 0.3333, 0.6667, 0.5395], ["N", 0.3333, 0.1667, 0.5395], ["N", 0.5, 0.5, 0.5395], ["N", 0.6667, 0.8333, 0.5395], ["N", 0.5, 0.0, 0.5395], ["N", 0.6667, 0.3333, 0.5395], ["N", 0.8333, 0.6667, 0.5395], ["N", 0.8333, 0.1667, 0.5395], ["Ga", 0.0, 0.5, 0.497], ["Ga", 0.1667, 0.8333, 0.497], ["Ga", 0.0, 0.0, 0.497], ["Ga", 0.1667, 0.3333, 0.497], ["Ga", 0.3333, 0.6667, 0.497], ["Ga", 0.3333, 0.1667, 0.497], ["Ga", 0.5, 0.5, 0.497], ["Ga", 0.6667, 0.8333, 0.497], ["Ga", 0.5, 0.0, 0.497], ["Ga", 0.6667, 0.3333, 0.497], ["Ga", 0.8333, 0.6667, 0.497], ["Ga", 0.8333, 0.1667, 0.497], ["N", 0.1667, 0.6667, 0.4831], ["N", 0.3333, 1.0, 0.4831], ["N", 0.1667, 0.1667, 0.4831], ["N", 0.3333, 0.5, 0.4831], ["N", 0.5, 0.8333, 0.4831], ["N", 0.5, 0.3333, 0.4831], ["N", 0.6667, 0.6667, 0.4831], ["N", 0.8333, 1.0, 0.4831], ["N", 0.6667, 0.1667, 0.4831], ["N", 0.8333, 0.5, 0.4831], ["N", 0.0, 0.8333, 0.4831], ["N", 1.0, 0.3333, 0.4831], ["Ga", 0.1667, 0.6667, 0.4405], ["Ga", 0.3333, 1.0, 0.4405], ["Ga", 0.1667, 0.1667, 0.4405], ["Ga", 0.3333, 0.5, 0.4405], ["Ga", 0.5, 0.8333, 0.4405], ["Ga", 0.5, 0.3333, 0.4405], ["Ga", 0.6667, 0.6667, 0.4405], ["Ga", 0.8333, 1.0, 0.4405], ["Ga", 0.6667, 0.1667, 0.4405], ["Ga", 0.8333, 0.5, 0.4405], ["Ga", 0.0, 0.8333, 0.4405], ["Ga", 1.0, 0.3333, 0.4405], ["N", 0.0, 0.5, 0.4266], ["N", 0.1667, 0.8333, 0.4266], ["N", 0.0, 0.0, 0.4266], ["N", 0.1667, 0.3333, 0.4266], ["N", 0.3333, 0.6667, 0.4266], ["N", 0.3333, 0.1667, 0.4266], ["N", 0.5, 0.5, 0.4266], ["N", 0.6667, 0.8333, 0.4266], ["N", 0.5, 0.0, 0.4266], ["N", 0.6667, 0.3333, 0.4266], ["N", 0.8333, 0.6667, 0.4266], ["N", 0.8333, 0.1667, 0.4266], ["Ga", 0.0, 0.5, 0.3841], ["Ga", 0.1667, 0.8333, 0.3841], ["Ga", 0.0, 0.0, 0.3841], ["Ga", 0.1667, 0.3333, 0.3841], ["Ga", 0.3333, 0.6667, 0.3841], ["Ga", 0.3333, 0.1667, 0.3841], ["Ga", 0.5, 0.5, 0.3841], ["Ga", 0.6667, 0.8333, 0.3841], ["Ga", 0.5, 0.0, 0.3841], ["Ga", 0.6667, 0.3333, 0.3841], ["Ga", 0.8333, 0.6667, 0.3841], ["Ga", 0.8333, 0.1667, 0.3841], ["N", 0.1667, 0.6667, 0.3702], ["N", 0.3333, 1.0, 0.3702], ["N", 0.1667, 0.1667, 0.3702], ["N", 0.3333, 0.5, 0.3702], ["N", 0.5, 0.8333, 0.3702], ["N", 0.5, 0.3333, 0.3702], ["N", 0.6667, 0.6667, 0.3702], ["N", 0.8333, 1.0, 0.3702], ["N", 0.6667, 0.1667, 0.3702], ["N", 0.8333, 0.5, 0.3702], ["N", 0.0, 0.8333, 0.3702], ["N", 1.0, 0.3333, 0.3702], ["H", 0.3333, 1.0, 0.348], ["H", 0.1667, 0.1667, 0.348], ["H", 0.3333, 0.5, 0.348], ["H", 0.5, 0.8333, 0.348], ["H", 0.6667, 0.6667, 0.348], ["H", 0.6667, 0.1667, 0.348], ["H", 0.8333, 0.5, 0.348], ["H", 0.0, 0.8333, 0.348], ["H", 1.0, 0.3333, 0.348], ["Ga", 0.0021, 0.4979, 0.0027], ["Ga", 0.1636, 0.8331, 0.0054], ["Ga", 0.9965, 0.9991, 0.9989], ["Ga", 0.1627, 0.3284, 0.9992], ["Ga", 0.3317, 0.6708, 0.0006], ["Ga", 0.3397, 0.1612, 0.0009], ["Ga", 0.4955, 0.5028, 0.9979], ["Ga", 0.6694, 0.8361, 0.9979], ["Ga", 0.4953, 0.0131, 0.0002], ["Ga", 0.6645, 0.3426, 0.9974], ["Ga", 0.8363, 0.6676, 0.9993], ["Ga", 0.8312, 0.1607, 0.9979], ["N", 0.1696, 0.6668, 0.0164], ["N", 0.3295, 0.9968, 0.0175], ["N", 0.1705, 0.1632, 0.0127], ["N", 0.328, 0.5016, 0.0133], ["N", 0.4998, 0.8407, 0.011], ["N", 0.4967, 0.3371, 0.0131], ["N", 0.6665, 0.6655, 0.0121], ["N", 0.8311, 0.9987, 0.0153], ["N", 0.6681, 0.1752, 0.0119], ["N", 0.8339, 0.5016, 0.0139], ["N", 0.9939, 0.8326, 0.015], ["N", 0.9963, 0.3277, 0.0138], ["Ga", 0.1676, 0.6663, 0.0577], ["Ga", 0.3334, 0.0001, 0.0584], ["Ga", 0.1669, 0.1654, 0.0555], ["Ga", 0.3322, 0.4997, 0.0559], ["Ga", 0.5006, 0.8349, 0.0554], ["Ga", 0.4998, 0.3344, 0.0557], ["Ga", 0.6671, 0.6667, 0.0552], ["Ga", 0.8332, 0.0, 0.0562], ["Ga", 0.6684, 0.1689, 0.0552], ["Ga", 0.8328, 0.5003, 0.0561], ["Ga", 0.9975, 0.8334, 0.0568], ["Ga", 0.999, 0.3313, 0.056], ["N", 0.0, 0.5, 0.0704], ["N", 0.1667, 0.8333, 0.0704], ["N", 0.0, 0.0, 0.0704], ["N", 0.1667, 0.3333, 0.0704], ["N", 0.3333, 0.6667, 0.0704], ["N", 0.3333, 0.1667, 0.0704], ["N", 0.5, 0.5, 0.0704], ["N", 0.6667, 0.8333, 0.0704], ["N", 0.5, 0.0, 0.0704], ["N", 0.6667, 0.3333, 0.0704], ["N", 0.8333, 0.6667, 0.0704], ["N", 0.8333, 0.1667, 0.0704], ["Ga", 0.0, 0.5, 0.1129], ["Ga", 0.1667, 0.8333, 0.1129], ["Ga", 0.0, 0.0, 0.1129], ["Ga", 0.1667, 0.3333, 0.1129], ["Ga", 0.3333, 0.6667, 0.1129], ["Ga", 0.3333, 0.1667, 0.1129], ["Ga", 0.5, 0.5, 0.1129], ["Ga", 0.6667, 0.8333, 0.1129], ["Ga", 0.5, 0.0, 0.1129], ["Ga", 0.6667, 0.3333, 0.1129], ["Ga", 0.8333, 0.6667, 0.1129], ["Ga", 0.8333, 0.1667, 0.1129], ["N", 0.1667, 0.6667, 0.1268], ["N", 0.3333, 1.0, 0.1268], ["N", 0.1667, 0.1667, 0.1268], ["N", 0.3333, 0.5, 0.1268], ["N", 0.5, 0.8333, 0.1268], ["N", 0.5, 0.3333, 0.1268], ["N", 0.6667, 0.6667, 0.1268], ["N", 0.8333, 1.0, 0.1268], ["N", 0.6667, 0.1667, 0.1268], ["N", 0.8333, 0.5, 0.1268], ["N", 0.0, 0.8333, 0.1268], ["N", 1.0, 0.3333, 0.1268], ["Ga", 0.1667, 0.6667, 0.1694], ["Ga", 0.3333, 1.0, 0.1694], ["Ga", 0.1667, 0.1667, 0.1694], ["Ga", 0.3333, 0.5, 0.1694], ["Ga", 0.5, 0.8333, 0.1694], ["Ga", 0.5, 0.3333, 0.1694], ["Ga", 0.6667, 0.6667, 0.1694], ["Ga", 0.8333, 1.0, 0.1694], ["Ga", 0.6667, 0.1667, 0.1694], ["Ga", 0.8333, 0.5, 0.1694], ["Ga", 0.0, 0.8333, 0.1694], ["Ga", 1.0, 0.3333, 0.1694], ["N", 0.0, 0.5, 0.1833], ["N", 0.1667, 0.8333, 0.1833], ["N", 0.0, 0.0, 0.1833], ["N", 0.1667, 0.3333, 0.1833], ["N", 0.3333, 0.6667, 0.1833], ["N", 0.3333, 0.1667, 0.1833], ["N", 0.5, 0.5, 0.1833], ["N", 0.6667, 0.8333, 0.1833], ["N", 0.5, 0.0, 0.1833], ["N", 0.6667, 0.3333, 0.1833], ["N", 0.8333, 0.6667, 0.1833], ["N", 0.8333, 0.1667, 0.1833], ["Ga", 0.0, 0.5, 0.2258], ["Ga", 0.1667, 0.8333, 0.2258], ["Ga", 0.0, 0.0, 0.2258], ["Ga", 0.1667, 0.3333, 0.2258], ["Ga", 0.3333, 0.6667, 0.2258], ["Ga", 0.3333, 0.1667, 0.2258], ["Ga", 0.5, 0.5, 0.2258], ["Ga", 0.6667, 0.8333, 0.2258], ["Ga", 0.5, 0.0, 0.2258], ["Ga", 0.6667, 0.3333, 0.2258], ["Ga", 0.8333, 0.6667, 0.2258], ["Ga", 0.8333, 0.1667, 0.2258], ["N", 0.1667, 0.6667, 0.2397], ["N", 0.3333, 1.0, 0.2397], ["N", 0.1667, 0.1667, 0.2397], ["N", 0.3333, 0.5, 0.2397], ["N", 0.5, 0.8333, 0.2397], ["N", 0.5, 0.3333, 0.2397], ["N", 0.6667, 0.6667, 0.2397], ["N", 0.8333, 1.0, 0.2397], ["N", 0.6667, 0.1667, 0.2397], ["N", 0.8333, 0.5, 0.2397], ["N", 0.0, 0.8333, 0.2397], ["N", 1.0, 0.3333, 0.2397], ["H", 0.3333, 1.0, 0.2619], ["H", 0.1667, 0.1667, 0.2619], ["H", 0.3333, 0.5, 0.2619], ["H", 0.5, 0.8333, 0.2619], ["H", 0.6667, 0.6667, 0.2619], ["H", 0.6667, 0.1667, 0.2619], ["H", 0.8333, 0.5, 0.2619], ["H", 0.0, 0.8333, 0.2619], ["H", 1.0, 0.3333, 0.2619], ["O", 0.1209, 0.8432, 0.6463], ["O", 0.7105, 0.7374, 0.698], ["O", 0.4952, 0.1242, 0.8713], ["O", 0.8368, 0.9802, 0.9119], ["O", 0.1678, 0.3475, 0.7764], ["Si", 0.3431, 0.7539, 0.82], ["O", 0.1301, 0.699, 0.9204], ["Si", 0.6221, 0.1294, 0.8891], ["O", 0.0043, 0.9997, 0.6534], ["O", 0.6804, 0.0161, 0.7342], ["O", 0.7509, 0.706, 0.8086], ["O", 0.5063, 0.6375, 0.9074], ["Si", 0.6303, 0.2321, 0.8001], ["Si", 0.6123, 0.6093, 0.8883], ["O", 0.7118, 0.1729, 0.8209], ["O", 0.2573, 0.4737, 0.9217], ["O", 0.2799, 0.4462, 0.8617], ["Si", 0.1425, 0.7963, 0.7063], ["O", 0.9497, 0.6341, 0.7796], ["O", 0.9505, 0.254, 0.74], ["O", 0.9104, 0.1485, 0.7942], ["O", 0.1745, 0.9954, 0.8888], ["Si", 0.6418, 0.3024, 0.6855], ["O", 0.8128, 0.1129, 0.96], ["O", 0.1619, 0.7718, 0.7394], ["O", 0.2628, 0.9517, 0.7802], ["O", 0.3653, 0.1809, 0.9217], ["O", 0.6985, 0.5676, 0.9107], ["O", 0.3759, 0.3309, 0.7533], ["O", 0.1517, 0.8232, 0.9667], ["Si", 0.6862, 0.6813, 0.7336], ["Si", 0.8581, 0.0061, 0.6621], ["Si", 0.0481, 0.6027, 0.8538], ["O", 0.5865, 0.7446, 0.7402], ["Al", 0.8139, 0.164, 0.7169], ["O", 0.3257, 0.2391, 0.8646], ["O", 0.9913, 0.6766, 0.6952], ["Al", 0.6914, 0.6839, 0.6631], ["O", 0.773, 0.9737, 0.8394], ["O", 0.6433, 0.9515, 0.7896], ["Si", 0.2568, 0.1617, 0.8957], ["O", 0.3399, 0.7313, 0.8909], ["Si", 0.1683, 0.9959, 0.7988], ["O", 0.1359, 0.2871, 0.9614], ["Si", 0.3801, 0.3928, 0.8494], ["O", 0.4837, 0.1942, 0.8136], ["Si", 0.8941, 0.5781, 0.6699], ["O", 0.749, 0.4713, 0.6853], ["O", 0.0235, 0.4929, 0.8788], ["Si", 0.0006, 0.2883, 0.7738], ["Si", 0.4658, 0.3833, 0.7239], ["O", 0.5229, 0.5481, 0.6503], ["Si", 0.8261, 0.981, 0.9468], ["O", 0.7014, 0.7598, 0.8713], ["Si", 0.7634, 0.0638, 0.812], ["O", 0.4448, 0.115, 0.9701], ["O", 0.8251, 0.018, 0.6956], ["Si", 0.1487, 0.9817, 0.6634], ["O", 0.2741, 0.7153, 0.7874], ["O", 0.2811, 0.1175, 0.6506], ["O", 0.4019, 0.9136, 0.8266], ["O", 0.2462, 0.3566, 0.6487], ["Al", 0.4075, 0.0629, 0.8393], ["O", 0.0656, 0.7489, 0.8643], ["O", 0.8869, 0.6529, 0.9543], ["O", 0.1525, 0.2107, 0.9077], ["Si", 0.4417, 0.0995, 0.9344], ["Si", 0.0521, 0.6772, 0.9511], ["O", 0.9619, 0.9791, 0.9606], ["Al", 0.7943, 0.8173, 0.8365], ["O", 0.7287, 0.395, 0.7935], ["O", 0.5073, 0.2814, 0.7052], ["O", 0.5341, 0.8517, 0.6854], ["O", 0.2012, 0.6424, 0.8404], ["O", 0.7261, 0.2298, 0.6974], ["Si", 0.7605, 0.5118, 0.9359], ["O", 0.8353, 0.758, 0.7473], ["O", 0.9867, 0.3104, 0.9177], ["Si", 0.2909, 0.3135, 0.7843], ["O", 0.3877, 0.8359, 0.6389], ["Si", 0.585, 0.0005, 0.7626], ["O", 0.4635, 0.5348, 0.9607], ["O", 0.6859, 0.8393, 0.9588], ["O", 0.0404, 0.5377, 0.9647], ["O", 0.9737, 0.4089, 0.7859], ["Si", 0.1297, 0.3177, 0.9278], ["Al", 0.8778, 0.7416, 0.7829], ["Si", 0.3832, 0.776, 0.6721], ["O", 0.2142, 0.1518, 0.7914], ["O", 0.4305, 0.8988, 0.7504], ["O", 0.7357, 0.8527, 0.6466], ["O", 0.4404, 0.7002, 0.8339], ["Al", 0.7389, 0.9371, 0.881], ["O", 0.9561, 0.9067, 0.8534], ["Al", 0.65, 0.8694, 0.7125], ["O", 0.1518, 0.9464, 0.6974], ["Si", 0.8968, 0.4926, 0.7966], ["O", 0.6101, 0.1548, 0.7685], ["O", 0.3868, 0.4363, 0.6998], ["Si", 0.9077, 0.3738, 0.8998], ["Si", 0.0929, 0.905, 0.8609], ["O", 0.3787, 0.3913, 0.8135], ["O", 0.264, 0.7827, 0.6896], ["O", 0.008, 0.9032, 0.7944], ["Si", 0.3636, 0.4794, 0.6681], ["O", 0.3624, 0.7077, 0.9477], ["O", 0.6011, 0.2638, 0.6509], ["Si", 0.4036, 0.5881, 0.9356], ["O", 0.5375, 0.4934, 0.8631], ["O", 0.2118, 0.9876, 0.8339], ["Al", 0.3285, 0.6184, 0.8642], ["O", 0.6131, 0.5147, 0.7328], ["O", 0.6581, 0.4162, 0.9613], ["Si", 0.277, 0.8294, 0.7651], ["O", 0.8266, 0.6585, 0.6485], ["O", 0.6151, 0.9826, 0.8858], ["O", 0.847, 0.4503, 0.9202], ["O", 0.5995, 0.1665, 0.9227], ["O", 0.9664, 0.5148, 0.6496], ["O", 0.7799, 0.2554, 0.8811], ["O", 0.9249, 0.5265, 0.831], ["Si", 0.3003, 0.7718, 0.9208], ["O", 0.3335, 0.6103, 0.6645], ["O", 0.8667, 0.1379, 0.6463], ["O", 0.3675, 0.9356, 0.9268]]}, "definitions": "The barrier for holes is the channel's valence edge less the insulator's, and that for electrons is the insulator's conduction edge less the channel's. By our own rule, the glass's valence edge passes over one filled level for every 20 anions, which in oxides usually puts it 0.2 to 0.7 eV under the highest, and with nitrogen can put it further. Its conduction edge passes over up to as many empty levels that are spread over fewer than ten atoms.", "run_times": ["r²SCAN and HSE06 on the channel's crystal (4 atoms): 11 s on 16 vCPUs (Intel Xeon).", "melt, quench and vibrations of the glass with PET-MAD, 6 runs (116 atoms): 2,184 to 2,346 s each on 4 vCPUs (AMD EPYC).", "r²SCAN relaxation of the glass in the DFT code, 6 runs (116 atoms): 107 to 225 s each on 16 vCPUs (AMD EPYC, Intel Xeon).", "levels of the glass in the DFT code, once with HSE06 and twice with dielectric-dependent PBE0, 6 runs (116 atoms): 189 to 423 s each on 16 vCPUs (AMD EPYC).", "melt and quench of the insulator on the channel with PET-MAD, 10 runs (293 atoms): 692 to 1,812 s each on 16 vCPUs (AMD EPYC, Intel Xeon).", "r²SCAN relaxation of the stack in the DFT code, 10 runs (383 atoms): 244 to 848 s each on 16 vCPUs (AMD EPYC, Intel Xeon)."]}